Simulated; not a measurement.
{"formula": "CeNp3O8", "space_group": "Cmmm", "property": "refractive index and optical absorption", "method": {"name": "r²SCAN by independent particles, moved to HSE06's gap, without excitons, local fields, phonons or spin–orbit coupling", "program": "dft", "known_error": "We have no test on magnets, and in our tests on 54 other crystals with direct gaps over 1.2 eV, it missed the refractive index measured below the gap by 3% on average."}, "notes": ["Spin–orbit coupling, which is left out, splits a partly filled f shell, and may change the gap and this spectrum markedly.", "The onsets share the error of HSE06's gap. We have no test on such magnets, and in our tests on four magnetic dioxides of actinides HSE06 missed the measured gap by 0.3 eV on average.", "Coordinates of k are in the reciprocal axes of the conventional cell.", "The remaining notes are on the crystal's structure and ground state.", "r²SCAN leaves the 4f electron of trivalent Ce at the Fermi level, which can make an insulator a metal. A partly filled 4f shell has several states in r²SCAN, and a calculation can end in one that is up to 0.1 eV per atom above the lowest.", "A partly filled 5f shell has several states in r²SCAN, and a calculation can end in one that is up to 0.1 eV per atom above the lowest, with another gap and another ranking of the magnetic orders.", "The ground state's moments on neptunium are the spins alone, without the orbital moments that spin–orbit coupling brings. The real moments on neptunium, and their order, may be quite different, or they may vanish.", "r²SCAN puts the filled 5f levels of neptunium too high and the empty ones too low, so the real gap may be much wider than r²SCAN's, as it was by 1.5 to 2 eV in our tests of three dioxides.", "With spin–orbit coupling a gap in r²SCAN is usually too narrow, so it needn't be nearer the real one than the gap without.", "r²SCAN can choose the wrong magnetic order, or give one to a crystal that really has none."], "caution": "Some of these results are doubtful; see the notes after them.", "structure": {"cell": {"a": 7.675, "b": 10.856, "c": 3.841}, "sites": [["Ce", "2a", 0, 0, 0], ["Np", "2b", 0.5, 0, 0], ["Np", "4f", 0.25, 0.25, 0.5], ["O", "4j", 0, 0.1269, 0.5], ["O", "4j", 0, 0.3754, 0.5], ["O", "8p", 0.2476, 0.3742, 0]], "relaxed_in": "r²SCAN", "starting_structure": "a calculated one, made by putting other elements into a structure from the Materials Project or the Crystallography Open Database and relaxing it with the learned potential PET-OMat"}, "values": {"refractive_index_at_long_wavelengths": 2.44, "electronic_permittivity": 5.96, "refractive_index_at_589_nm": 3.39, "refractive_index_at_589_nm_by_polarisation": {"along a": 3.56, "along b": 3.59, "along c": 2.97}, "birefringence_at_long_wavelengths": 0.075, "birefringence_at_589_nm": 0.619, "abbe_number": null, "onset_of_direct_absorption_at_1_per_μm_eV": 2.07, "onset_above_band_gap_eV": 0.07, "onset_of_direct_absorption_at_10_per_μm_eV": 2.14, "direct_absorption_at_589_nm_per_μm": 4.6, "efficiency_of_an_ideal_solar_cell_0.5_μm_thick_by_direct_absorption_percent": 20.7}, "ground_state": {"method": "r²SCAN", "program": "dft", "energy_above_hull_meV_per_atom": 0, "magnetic_order": "ferromagnetic"}, "notes_on_the_results": {"notes": ["Every transition is moved up by 1.57 eV, which makes the least direct gap 2.01 eV, as in HSE06. That is also its band gap, to within 0.02 eV.", "The transition across r²SCAN's least direct gap, at the zone-boundary point k = (0, 1, 0.5), is forbidden or nearly so: its Kane energy 2|p|²/m is under 0.01 eV. No transition at that point up to 3.0 eV higher has a mean Kane energy of 1 eV.", "The polarisations' onsets lie close together: their spread, from where one reaches 1 per μm to where all do, is 0.01 eV.", "Up to 9 eV, the mean ε₂, smoothed by 0.1 eV, has peaks of 4.8 at 2.3 eV, 2.6 at 3.4 eV, 3.0 at 4.9 eV and 5.1 at 7.3 eV.", "Light of 589 nm lies above the direct gap, so the index there is the real part of a complex one, which we haven't tested and which can change fast with the wavelength. The mean index doesn't rise from 656 nm to 486, where it is 2.80 and 2.39, so it has no Abbe number.", "Sunlight (AM1.5G) offers 14.7 mA/cm² above the band gap of 2.00 eV, of which a film 500 nm thick on a mirror, with no reflection at its front, absorbs 13.2. With only the radiative loss of a perfect absorber with that gap, a film's efficiency would be 20.7%. That is as uncertain as the absorption near the edge.", "The shift exceeds the gap that it corrects, so the strength of the absorption near the edge is uncertain. Where that absorption is strong, the index is uncertain too, even at long wavelengths. In a magnet one shift for all transitions is crude, and those within an ion's own shell, which colour many such crystals, are missing. With Np, spin–orbit coupling could lower the edge by anything from almost nothing to about 1.2 eV, and no value from this spectrum is corrected for that. If p, d or f levels of Np form a band edge, spin–orbit coupling mixes them, which can brighten a weak or forbidden transition, though not one that parity forbids. r²SCAN misplaces the f levels of Ce and Np, so the transitions from or to them are unreliable."]}, "run_times": {"this_property": ["HSE06 single point with band energies, 2 runs (12 atoms, 54 k-points, bands at 4 k-points, spin-polarised): 2.6 to 4.1 min each on 16 vCPUs.", "PBEsol+U single point, 2 runs (12 atoms, 16 k-points, spin-polarised): 9 to 24 s each on 4 vCPUs.", "PBEsol+U search for the lowest filling of the orbitals (12 atoms, 16 k-points, spin-polarised, light settings): 4.4 min on 4 vCPUs (Intel Xeon Platinum 8175M).", "r²SCAN single point with independent-particle optics, 2 runs (12 atoms, 320 k-points, spin-polarised): 37 s (1 k-point for the optics, 63 empty bands) and 6.0 min (84 empty bands, k·p interpolation between the k-points) on 16 vCPUs (AMD EPYC).", "Together these used 3.9 vCPU-hours."]}}